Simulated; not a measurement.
{"formula": "Pt4Cu", "space_group": "R-3m", "property": "orbital make-up of the electronic states", "method": {"name": "r²SCAN, with Löwdin's projections of the states", "program": "our DFT code", "known_error": "In our tests on 61 crystals, our DFT code and VASP agreed within 0.05 eV on a centre and 1 point on a share nine times in ten, but another choice of orbitals often changes a share by 10 to 60% of itself, and typically moves a centre by 0.1 eV, or by 0.3 for an early metal's d and 0.7 for a metal's p."}, "notes": ["Our DFT code projects the states on free atoms' orbitals, made orthogonal by Löwdin's method, and our own script averages over energy, so counts and shares are approximate.", "A shell's centre is the mean energy of the middle 80% of its filled states, over all its element's atoms, and its marks are the means around their 10% and 90% points. Its count includes its share of the bonds, so a formally empty shell has one too.", "Energies are from the Fermi level, and states are counted down to −12 eV. A shell may have gaps between its marks, so its centre is a mean and needn't be a level. Weight in a distant band can pull a mark far out, and the centre too.", "Densities of states are of both spins, and are converged to about 5%, except beside narrow peaks and in dips. Those at the Fermi level are averaged over about 0.1 eV, so beside a steep edge they take in its tail.", "The rest of the states lies in shells that aren't named, such as most elements' outer s, or in no orbital, as between the atoms. Most metals' empty p shells aren't projected on, so their neighbours' counts and shares take in part of that weight.", "These states are calculated without spin–orbit coupling, which would split Pt 5d."], "structure": {"cell": {"a": 2.743, "c": 33.706}, "sites": [["Pt", "6c", 0, 0, 0.2014], ["Pt", "6c", 0, 0, 0.3953], ["Cu", "3a", 0, 0, 0]], "relaxed_in": "r²SCAN", "starting_structure": "a calculated one from the Alexandria database"}, "values": {"filled_shells": {"Pt 5d": {"electrons_per_atom": 9.0, "centre_eV": -3.37, "lower_mark_eV": -6.1, "upper_mark_eV": -0.6}, "Cu 3d": {"electrons_per_atom": 9.7, "centre_eV": -2.35, "lower_mark_eV": -4.1, "upper_mark_eV": -1.0}}, "states_at_the_fermi_level_per_eV_per_atom": 1.2, "mean_states_per_eV_per_atom_in_ranges_from_the_fermi_level": {"−1.5 to 0 eV": 1.38, "−0.3 to 0 eV": 1.45, "0 to 0.3 eV": 1.07, "0 to 1.5 eV": 0.46}, "shares_at_the_fermi_level_percent": {"Pt 5d": 87, "Cu 3d": 7, "the rest": 6}, "states_at_the_fermi_level_per_eV_per_atom_of_its_element": {"Pt 5d": 1.31, "Cu 3d": 0.41}}, "ground_state": {"method": "r²SCAN", "program": "our DFT code", "energy_above_hull_meV_per_atom": 50, "magnetic_order": "none"}, "notes_on_the_results": {"notes": ["Within 1.5 eV of the Fermi level the density of states, per eV and atom and averaged over about 0.1 eV, is highest (1.58) at −1.25 eV. Within 1.5 eV of the Fermi level it is lowest (0.27) at +1.15 eV."]}, "run_times": {"this_property": ["Our DFT code, r²SCAN single point with density of states (5 atoms, 15×15×15 k-mesh, 28×28×28 k-mesh for the density of states): 28 s on 16 vCPUs (AMD EPYC)."]}}